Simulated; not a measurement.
{"formula": "SmCo2Al8", "space_group": "Pbam", "property": "plasma frequency and Fermi velocity", "method": {"name": "r²SCAN", "program": "Our DFT code and BoltzTraP2 26.3.1", "known_error": "In our tests on 28 metals, its plasma frequencies missed the measured ones by 13% in the median and were mostly too high, most of all in the magnets Fe and FeSn, at 1.7 and 2.6 times the measured."}, "notes": ["BoltzTraP2 interpolated the bands from 396 irreducible k-points. The sums over the Fermi surface are at 300 K, without spin–orbit coupling. The plasma frequency is Drude's, unscreened. All electrons are taken to have one mean free path λ, which isn't calculated. Correlations that make electrons heavier are left out.", "The remaining notes are on the crystal's structure and ground state.", "Sm is calculated as trivalent, with its 4f electrons held in the core, so their moment and levels are left out. Its PAW file is pslibrary's, regenerated with an added f projector that was set by agreement with VASP."], "structure": {"cell": {"a": 12.363, "b": 14.268, "c": 3.962}, "sites": [["Sm", "4g", 0.1591, 0.1814, 0], ["Co", "4g", 0.0345, 0.5945, 0], ["Co", "4g", 0.1518, 0.9038, 0], ["Al", "2a", 0, 0, 0], ["Al", "2d", 0, 0.5, 0.5], ["Al", "4g", 0.0965, 0.7472, 0], ["Al", "4g", 0.1594, 0.4559, 0], ["Al", "4h", 0.0263, 0.8682, 0.5], ["Al", "4h", 0.0466, 0.3207, 0.5], ["Al", "4h", 0.1593, 0.6208, 0.5], ["Al", "4h", 0.1686, 0.0081, 0.5], ["Al", "4h", 0.236, 0.8276, 0.5]], "relaxed_in": "r²SCAN", "starting_structure": "a calculated one from the Materials Project"}, "values": {"plasma_frequency_eV": 2.37, "rms_fermi_velocity_1e5_m_per_s": 3.03, "resistivity_times_mean_free_path_1e-16_ohm_m2": 30.2, "lowest_plasma_frequency_eV": 1.47, "highest_plasma_frequency_eV": 3.25, "resistivity_times_mean_free_path_along_best_axis_1e-16_ohm_m2": 18.7, "resistivity_times_mean_free_path_along_worst_axis_1e-16_ohm_m2": 58.3}, "ground_state": {"method": "r²SCAN", "program": "our DFT code", "energy_above_hull_meV_per_atom": 0, "magnetic_order_without_4f_moments": "none"}, "notes_on_the_results": {"notes": ["The plasma frequency is 3.25 eV along c, 2.03 along b and 1.47 along a, with a root mean square of 2.37. On their own k-mesh, these sums have 0.37 states per eV and atom at the Fermi level.", "The resistivity times λ is 18.7 × 10⁻¹⁶ Ω m² along c, 34.6 along b and 58.3 along a, with a harmonic mean of 30.2."]}, "run_times": {"this_property": ["Our DFT code, r²SCAN single point with band energies, 7 runs (44 atoms, 84 k-points): from 33 s (bands at 30 k-points) to 2.2 min (bands at 320 k-points) on 16 vCPUs (AMD EPYC), summing to 10 min.", "BoltzTraP2, band interpolation and Boltzmann transport, 4 runs (44 atoms, 18 bands): from 3 s (30 irreducible k-points) to 3 s (396 irreducible k-points) on 4 vCPUs (AMD EPYC), summing to 12 s.", "Together these used 2.7 vCPU-hours."]}}